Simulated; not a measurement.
{"formula": "YNi", "space_group": "Cmcm", "property": "electric field gradients and quadrupole couplings", "method": {"name": "r²SCAN", "program": "our DFT code", "known_error": "In our tests on 74 crystals, 83 quadrupole couplings of various elements lay typically 10% from the measured ones, and within 25% four times in five, though small ones can be far off."}, "notes": ["The gradients are for atoms at rest. Vzz is the tensor's principal value of largest size. A coupling is the size of eQVzz/h, for the isotope's tabulated quadrupole moment Q (Stone, IAEA, INDC(NDS)-0833, 2021).", "The gradient at Ni is less sure than the known error says. In our repeats of gradients over 0.3 × 10²¹ V/m² that passed our other checks, our DFT code's and VASP's sizes differed by over a quarter at 17 of 48 sites of Ni and 12 of 44 of Ir, against 4% of all others."], "caution": "Some of these results are doubtful; see the notes after them.", "values": {"sites": {"Y": {"Vzz_1e21_V_per_m2": -2.27, "asymmetry": 0.56}, "Ni": {"Vzz_1e21_V_per_m2": 2.62, "asymmetry": 0.54, "Vzz_axis": "along a", "isotope": "61Ni", "quadrupole_coupling_size_MHz": 10.3, "highest_NQR_line_MHz": 5.37}}}, "structure": {"cell": {"a": 3.818, "b": 10.369, "c": 4.062}, "sites": [["Y", "4c", 0, 0.1397, 0.25], ["Ni", "4c", 0, 0.4317, 0.25]], "relaxed_in": "r²SCAN", "starting_structure": "a calculated one from the Alexandria database"}, "ground_state": {"method": "r²SCAN", "program": "our DFT code", "energy_above_hull_meV_per_atom": 0, "magnetic_order": "none"}, "notes_on_the_results": {"notes": ["By Löwdin's projections, Ni's d orbitals hold 8.91 electrons, and dxy + dx²−y² − (dxz + dyz)/2 − dz² is −0.04, with z along the axis of Vzz. These counts move charge from anions to cations, so they compare only between sites with like neighbours, and to about 0.03 electron. A positive imbalance makes Vzz more positive, but uneven p orbitals, which aren't counted, often outweigh it.", "At Y, a coarser mesh of k-points may change the gradient by up to a quarter, or by 0.04 × 10²¹ V/m² where it is small."]}, "run_times": {"this_property": ["Our DFT code, r²SCAN single point with electric field gradients, 2 runs (4 atoms): 14 s (4,860 k-points) and 27 s (12,800 k-points) on 16 vCPUs (AMD EPYC).", "Our DFT code, r²SCAN single point (4 atoms, 2,560 k-points): 33 s on 4 vCPUs (AMD EPYC).", "Together these used 13 vCPU-minutes."]}}